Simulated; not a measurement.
{"formula": "GaSiS3", "space_group": "P-31m", "property": "one free layer's structure and bands, and the energy to peel it off the crystal", "method": {"name": "r²SCAN+rVV10, with HSE06 for the gap that is marked so", "program": "dft", "known_error": "In our tests its exfoliation energies lay within the wide scatter of measurements for three crystals and 35% under the one measurement for a fourth, the gaps of 11 monolayers were on average a fifth narrower than tunnelling spectra give on a substrate (which itself narrows them), and the ionisation energies of three dichalcogenides were within 0.15 eV of the usual values on a substrate, so that with the narrow gaps their affinities came out 0.4 to 0.6 eV too large, while wide-gap BN's ionisation energy was 1.5 eV too small. Those tests were all without HSE06."}, "notes": ["Here k is in the reciprocal vectors of the layer's cell.", "The layer's values leave out spin–orbit coupling.", "The shortest contact between the crystal's layers is S–S.", "The layer was relaxed with about 14 Å of vacuum between its images, keeping its symmetry, and wasn't tested for distortions or unstable vibrations. Its cell is converged to about 0.3% by its stress, with any steps made between relaxations in fixed cells.", "The space group and the ground state are the bulk crystal's, as are the sizes of the errors in the later notes, though their warnings about the method hold for the layer too.", "The remaining notes are on the crystal's structure and ground state.", "The gap in r²SCAN+rVV10 is typically 20 to 30% too narrow, by our tests."], "caution": "Some of these results are doubtful; see the notes after them.", "values": {"exfoliation_energy_meV_per_Å2": 16.3, "exfoliation_energy_meV_per_atom": 51, "exfoliation_energy_from_a_better_stacking_meV_per_Å2": 18.3, "layer_band_gap_eV": 2.11, "layer_gap_is_direct": false, "layer_least_direct_gap_eV": 2.22, "layer_valence_top_at": "a point near k = (0.38, 0.02)", "layer_conduction_bottom_at": "a point near k = (0.38, 0.24)", "layer_band_gap_hse06_eV": 2.7, "layer_ionisation_energy_eV": 6.41, "layer_electron_affinity_eV": 4.29, "layer_magnetic_order": "none", "layer_thickness_between_outermost_nuclei_Å": 3.15, "layer_strain_when_freed_percent": 0.0, "layer_spacing_in_the_crystal_Å": 6.44, "shortest_contact_between_layers_Å": 3.75}, "structure": {"free_layer": {"layer_group_in_its_standard_setting": "p-31m", "cell": {"a": 5.981, "b": 5.981, "gamma": 120.0}, "columns": ["element", "x", "y", "height_Å"], "atoms": [["Ga", 0.3333, 0.6667, 0.0], ["Ga", 0.6667, 0.3333, 0.0], ["Si", 0.0, 0.0, -1.114], ["Si", 0.0, 0.0, 1.114], ["S", 0.0, 0.3485, -1.574], ["S", 0.3485, 0.0, -1.574], ["S", 0.6515, 0.6515, -1.574], ["S", 0.0, 0.6515, 1.574], ["S", 0.3485, 0.3485, 1.574], ["S", 0.6515, 0.0, 1.574]], "relaxed_in": "r²SCAN+rVV10"}, "bulk_crystal": {"cell": {"a": 5.981, "c": 6.436}, "sites": [["Ga", "2c", "1/3", "2/3", 0], ["Si", "2e", 0, 0, 0.173], ["S", "6k", 0.3483, 0, 0.2448]], "relaxed_in": "r²SCAN+rVV10", "starting_structure": "a guess, made by putting other elements into a structure that a learned potential had relaxed, and scaling its cell"}}, "ground_state": {"method": "r²SCAN+rVV10", "program": "dft", "energy_above_hull_meV_per_atom": 107, "magnetic_order": "none"}, "notes_on_the_results": {"notes": ["By an estimate from runs of rigid layers, the crystal would gain 2.0 meV/Å² by sliding its layers to another stacking.", "Where the edges lie is less sure than the gap, since other valleys may come close.", "In HSE06, by the DFT code, at the same positions and without spin–orbit coupling, the layer's gap is 2.70 eV, indirect by 0.11 eV. The crystal's gap in HSE06 is 2.22 eV."]}, "run_times": {"this_property": ["r²SCAN+rVV10 single point, 9 runs (10 atoms): from 7 s to 15 s (both of those: 80 k-points) on 4 vCPUs (AMD EPYC), summing to 93 s.", "r²SCAN+rVV10 relaxation in a fixed cell, 2 runs (10 atoms, 16 k-points, cell with vacuum): 13 s (4 steps) and 15 s (5 steps) on 4 vCPUs (AMD EPYC).", "r²SCAN+rVV10 single point with band energies (10 atoms, 16 k-points, bands at 18 k-points, cell with vacuum): 15 s on 4 vCPUs (AMD EPYC).", "r²SCAN+rVV10 single point with band energies, 5 runs (10 atoms, 16 k-points, cell with vacuum): from 9 s (bands at 30 k-points) to 15 s (bands at 90 k-points) on 16 vCPUs (AMD EPYC), summing to 56 s.", "HSE06 single point with band energies, 2 runs (10 atoms, bands at 3 k-points): 20 s (4×4×4 k-mesh) and 29 s (32 k-points, cell with vacuum) on 16 vCPUs (AMD EPYC).", "Together these used 37 vCPU-minutes."]}}